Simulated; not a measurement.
{"formula": "YMo6Se8", "space_group": "R-3", "property": "surface energy and work function", "of": {"face": "(0 1 -1 2)", "termination": "Se, with half a plane of Se at 0.09 Å and Mo at 0.90 Å beneath it as cut"}, "method": {"name": "r²SCAN on a slab", "program": "dft", "known_error": "In our r²SCAN tests, work functions were 0.2 eV too low on average and up to 0.7 (37 faces of 16 crystals), and five elements' mean surface energies within 21% of measurement; compounds' are untested."}, "notes": ["The surface stress is rough: in our test on one face of a metal, it went from 0.8 to 1.9 N/m with the mesh and the thickness.", "The cut isn't flat, but goes round some atoms.", "The slab is bare and stoichiometric. A learned potential (PET-OMat) chose its cut and starting positions, from which r²SCAN relaxed it. A reconstruction may have been missed, and no other thickness was tried."], "structure": {"cell": {"a": 9.517, "c": 11.817}, "sites": [["Y", "3a", 0, 0, 0], ["Mo", "18f", 0.0172, 0.1692, 0.4063], ["Se", "6c", 0, 0, 0.2369], ["Se", "18f", 0.005, 0.6267, 0.7486]], "relaxed_in": "r²SCAN", "starting_structure": "a calculated one from the Materials Project", "slab": {"atoms": 45, "thickness_A": 14.4, "surface_cell": {"a": 6.76, "b": 9.52, "gamma": 90.0}}}, "values": {"surface_energy_J_per_m2": 0.58, "work_function_eV": 5.09, "tensile_surface_stress_averaged_over_directions_N_per_m": 0.9, "outer_atoms_move_out_from_slab_middle_A": {"Se": 0.14}}, "ground_state": {"method": "r²SCAN", "program": "dft", "energy_above_hull_meV_per_atom": 13, "magnetic_order": "none"}, "notes_on_the_results": {"notes": ["The cut breaks 6.2 Mo–Se (2.75 Å) and 6.2 Y–Se (2.80 to 3.11 Å) bonds per nm², for the two new faces together.", "The remaining notes are on the crystal's structure and ground state.", "The ground state's Fermi level lies about 0.2 eV below a gap of about 0.9 eV, with 1 hole between them for every 15 atoms."]}, "run_times": {"this_property": ["The learned potential PET-OMat, first guess at the structure, which DFT may not use (15 atoms): 12 s on 4 vCPUs (AMD EPYC).", "The learned potential PET-OMat, screening and relaxations of candidate slabs, 3 runs (at most 112 atoms): from 81 s (1 face) to 4.3 min (15 faces) on 16 vCPUs, summing to 8.2 min.", "r²SCAN relaxation in a fixed cell, 3 runs (cell with vacuum, 6 steps): from 67 s (45 atoms, 24 k-points) to 2.6 min (60 atoms, 18 k-points) on 16 vCPUs, summing to 5.6 min.", "r²SCAN single point, 6 runs: from 41 s (15 atoms, 672 k-points) to 2.8 min (30 atoms, 320 k-points) on 16 vCPUs, summing to 7.8 min.", "Together these used 5.8 vCPU-hours.", "These runs were for 3 cuts of its faces together."]}}